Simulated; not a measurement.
{"formula": "Hf9Mo4Ge", "space_group": "P6_3/mmc", "property": "relaxed structure and formation energy", "method": {"name": "r²SCAN", "program": "dft", "known_error": "On alloys and other crystals with few anions or none in our tests, it missed measured formation enthalpies by 0.05 eV per atom and volumes by 1.5% on average. Its competing phases and elements may have used any of our builds. Put on one zero, their energies agreed within 0.13 meV per atom in nine of ten, but about one magnetic run in fifty ended in another state."}, "notes": ["A learned potential took the relaxation's first steps, and DFT finished it. No distortion of lower symmetry was looked for, except any that an order of spins or orbitals brings, so the crystal may be unstable against one.", "The values with spin–orbit coupling rest on a further run, with no atom moved. All the others leave it out.", "The hull is built from a list of measured and predicted phases of these elements, in the same method. Most of those were relaxed by a learned potential and then loosely by DFT, which in a few left the potential's cell as it was.", "In our tests the cohesive energies of 22 transition metals missed by 0.4 eV per atom on average, and a compound carries its elements' errors in proportion.", "The states at the Fermi level are averaged over about 0.1 eV.", "A label such as Hf1 counts that element's sites, in the structure's order.", "The formation energy is relative to hcp Hf, bcc Mo and diamond Ge.", "Our list of phases has no other structure of this formula, so none was compared."], "values": {"formation_energy_eV_per_atom": -0.23, "energy_above_hull_meV_per_atom": 0, "cohesive_energy_eV_per_atom": 6.21, "band_gap_eV": 0.0, "states_at_fermi_level_per_eV_per_atom": 0.57, "unenhanced_sommerfeld_coefficient_mJ_per_K2_per_mol_of_atoms": 1.35, "density_g_per_cm3": 12.18, "volume_Å3_per_atom": 20.09, "magnetic_order": "none", "formation_energy_with_spin_orbit_eV_per_atom": -0.233, "band_gap_with_spin_orbit_eV": 0.0, "states_at_fermi_level_with_spin_orbit_per_eV_per_atom": 0.57, "dimensions_of_bonding": 3, "is_polar": false, "nearest_neighbours_Å": {"Hf–Ge": 2.72, "Mo–Mo": 2.72, "Hf–Mo": 2.86}, "neighbours": {"Hf1": "2 Mo at 2.92 Å, 1 Ge at 3.09 Å and 10 Hf (4 at 3.23, 4 at 3.25 and 2 at 3.31 Å)", "Hf2": "1 Ge at 2.72 Å, 4 Mo (1 at 2.86, 1 at 2.97 and 2 at 3.12 Å) and 9 Hf at 3.05 to 3.57 Å", "Mo1": "6 Mo at 2.72 Å and 6 Hf at 2.97 Å [icosahedron]", "Mo2": "4 Mo (2 at 2.72 and 2 at 2.84 Å) and 8 Hf (2 at 2.86, 2 at 2.92 and 4 at 3.12 Å) [icosahedron]", "Ge": "9 Hf (6 at 2.72 and 3 at 3.09 Å)"}, "lowest_mixture_of_other_formulas": [{"formula": "HfMo2", "space_group": "Fd-3m", "share_of_atoms": 0.429, "formation_energy_eV_per_atom": -0.166, "structure_is_from": "the Materials Project"}, {"formula": "Hf", "share_of_atoms": 0.357}, {"formula": "Hf2Ge", "space_group": "I4/mcm", "share_of_atoms": 0.214, "formation_energy_eV_per_atom": -0.718, "structure_is_from": "the Materials Project"}], "energy_above_that_mixture_meV_per_atom": -5}, "structure": {"cell": {"a": 8.658, "c": 8.666}, "sites": [["Hf", "6h", 0.5391, 0.0782, 0.25], ["Hf", "12k", 0.1967, 0.3934, 0.044], ["Mo", "2a", 0, 0, 0], ["Mo", "6h", 0.8906, 0.7812, 0.25], ["Ge", "2c", "1/3", "2/3", 0.25]], "relaxed_in": "r²SCAN", "before_relaxation": {"source": "a calculated one from the Materials Project", "space_group": "P6_3/mmc", "cell": {"a": 8.646, "c": 8.657}, "sites": [["Hf", "6h", 0.5391, 0.0782, 0.25], ["Hf", "12k", 0.1968, 0.3936, 0.0439], ["Mo", "2a", 0, 0, 0], ["Mo", "6h", 0.8901, 0.7802, 0.25], ["Ge", "2c", "1/3", "2/3", 0.25]]}}, "notes_on_the_results": {"notes": ["The relaxed crystal is itself among the listed phases, one from the Materials Project, and the Materials Project or the COD lists a sample in its space group.", "No lower state came from starting with parallel or opposed spins."]}, "run_times": {"relaxation_and_ground_state": ["r²SCAN single point, 10 runs (28 atoms): from 34 s (3×3×3 k-mesh, spin-polarised) to 5.0 min (4×4×4 k-mesh, spin-polarised, light settings) on 4 vCPUs, summing to 18 min.", "r²SCAN single point (56 atoms, 32 k-points, spin-polarised, light settings): 6 s on one H100 GPU.", "r²SCAN relaxation (28 atoms, 5×5×5 k-mesh, 5 steps): 2.2 min on 4 vCPUs (Intel Xeon Platinum 8259CL).", "r²SCAN single point with band energies (28 atoms, 5×5×5 k-mesh, bands at 58 k-points): 3.2 min on 4 vCPUs (Intel Xeon Platinum 8488C).", "r²SCAN single point with density of states (28 atoms, 4×4×4 k-mesh, 8×8×8 k-mesh for the density of states): 2.1 min on 4 vCPUs (Intel Xeon 6975P-C).", "r²SCAN+SOC single point with density of states (28 atoms, 4×4×4 k-mesh, 8×8×8 k-mesh for the density of states): 7 s on one H100 GPU.", "Together these used 1.7 vCPU-hours and 12 s of an H100."]}}